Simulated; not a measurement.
{"formula": "HeSiO2", "space_group": "R-3c", "property": "spin–orbit splittings at the band edges", "method": {"name": "r²SCAN with spin–orbit coupling", "program": "dft", "known_error": "In our tests on 11 semiconductors with no atom heavier than tellurium, r²SCAN's split-off energies were typically 5% under the measured ones (in Carrier and Wei, arXiv:cond-mat/0403409), while its gaps are usually too narrow, and its spin splittings have had only one test against measurement (Sakano et al., arXiv:1205.3005)."}, "notes": ["The bands, and so the gap, were made self-consistent with spin–orbit coupling, with no atom moved.", "The crystal has an inversion, which with time reversal keeps every level twofold, so no band's spins are split.", "The remaining notes are on the crystal's structure and ground state.", "The gap in r²SCAN is typically 20 to 30% too narrow, by our tests."], "structure": {"cell": {"a": 5.164, "c": 25.705}, "sites": [["He", "12c", 0, 0, 0.1825], ["Si", "12c", 0, 0, 0.0624], ["O", "6b", 0, 0, 0], ["O", "18e", 0.4479, 0, 0.25]], "relaxed_in": "r²SCAN", "starting_structure": "a calculated one from the Materials Project"}, "values": {"r²SCAN_gap_without_the_coupling_eV": 7.67, "r²SCAN_gap_with_the_coupling_eV": 7.66, "valence_top_at": "Γ", "conduction_bottom_at": "Γ", "valence_spin_splitting_meV": 0, "valence_spin_splitting_coefficient_α_eV_Å": 0, "conduction_spin_splitting_meV": 0, "conduction_spin_splitting_coefficient_α_eV_Å": 0}, "ground_state": {"method": "r²SCAN", "program": "dft", "energy_above_hull_meV_per_atom": 19, "magnetic_order": "none"}, "notes_on_the_results": {"notes": ["Without the coupling, neither edge is a threefold level that lies clear of the other bands, so no split-off energy is given."]}, "run_times": {"this_property": ["r²SCAN+SOC single point with band energies (16 atoms, 49 k-points, with a search for the band edges over many further k-points): 9 s on 16 vCPUs (Intel Xeon)."]}}